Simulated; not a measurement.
{"formula": "La4MnSn8", "space_group": "Pmm2", "property": "Bader charges", "method": {"name": "r²SCAN, with Bader's analysis of the density", "program": "our DFT code", "known_error": "In our tests on over 100 crystals, our DFT code's and VASP's mean charges of an element differed by 0.01 e in the median, and by about 0.3 e at most, in perchlorates, where our DFT code's match a calculation with all the electrons."}, "notes": ["Sites are numbered by element in the order of the structure's list, and are given only where an element's atoms differ by 0.05 e or more.", "A Bader charge is not an oxidation state: in a salt it's usually smaller, and in an alloy it also counts how the atoms share the space.", "Our own script averages the atoms' charges, and gives any maximum of the density on a bond between two like atoms of a non-metal or metalloid to those atoms.", "Electrons between the atoms, as in an electride, count as an atom's unless the density has a maximum there.", "The values leave out spin–orbit coupling.", "The remaining notes are on the crystal's structure and ground state.", "r²SCAN can give a metal moments that are too large, or that the real one lacks, and can choose the wrong order."], "values": {"mean_charges_e": {"La": 1.41, "Mn": 0.19, "Sn": -0.73}, "charges_of_unlike_sites_e": {"La1": 1.42, "La2": 1.37, "La3": 1.39, "La4": 1.47, "Sn1": -0.54, "Sn2": -1.08, "Sn3": -0.82, "Sn4": -0.62, "Sn5": -0.69, "Sn6": -0.64, "Sn7": -0.88, "Sn8": -0.55}, "mean_basin_volumes_Å3": {"La": 24.5, "Mn": 16.8, "Sn": 32.6}}, "structure": {"cell": {"a": 4.48, "b": 4.622, "c": 18.133}, "sites": [["La", "1a", 0, 0, 0], ["La", "1b", 0, 0.5, 0.4912], ["La", "1c", 0.5, 0, 0.2055], ["La", "1d", 0.5, 0.5, 0.7037], ["Mn", "1a", 0, 0, 0.7815], ["Sn", "1a", 0, 0, 0.3514], ["Sn", "1a", 0, 0, 0.6359], ["Sn", "1b", 0, 0.5, 0.1583], ["Sn", "1b", 0, 0.5, 0.8607], ["Sn", "1c", 0.5, 0, 0.5327], ["Sn", "1c", 0.5, 0, 0.864], ["Sn", "1d", 0.5, 0.5, 0.0534], ["Sn", "1d", 0.5, 0.5, 0.345]], "relaxed_in": "r²SCAN", "starting_structure": "a calculated one from the Alexandria database"}, "ground_state": {"method": "r²SCAN", "program": "our DFT code", "energy_above_hull_meV_per_atom": 28, "magnetic_order": "antiferromagnetic"}, "run_times": {"this_property": ["Our DFT code, r²SCAN single point with Bader charges (26 atoms, 128 k-points, spin-polarised): 2.7 min on 16 vCPUs (AMD EPYC)."]}}